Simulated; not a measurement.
{"formula": "Y2C", "space_group": "R-3m", "property": "relaxed structure and ground state", "method": {"name": "r²SCAN", "program": "VASP 6.6.1", "in_general": "The crystal is relaxed with density functional theory in VASP, a plane-wave PAW code, using r²SCAN, a meta-GGA functional, with spin. DFT starts from a learned potential's guess (PET-MAD or PET-OMat) where that lies near the starting structure, and from the starting structure too where the guess goes far. A few collinear magnetic orders are tried wherever a moment survives, and the relaxation keeps the starting symmetry unless such an order lowers it. All this is at 0 K, for perfectly ordered crystals, without zero-point energy, spin–orbit coupling, a Hubbard U or long-range dispersion forces. VASP gives the energies, forces and stresses, and our own optimiser moves the atoms and the cell, with the stress corrected for the finite cutoff."}, "values": {"volume_Å3_per_atom": 23.18, "density_g_per_cm3": 4.53, "formation_energy_eV_per_atom": -0.417, "cohesive_energy_eV_per_atom": 5.71, "band_gap_eV": 0.0, "magnetic_order": "ferromagnetic", "net_spin_moment_μB_per_formula_unit": 0.28, "largest_atomic_spin_moment_μB": 0.02}, "structure": {"cell": {"a": 3.62, "c": 18.387}, "sites": [["Y", "6c", 0, 0, 0.2604], ["C", "3a", 0, 0, 0]], "relaxed_in": "r²SCAN", "starting_structure": "a measured one from the Crystallography Open Database", "before_relaxation": {"space_group": "R-3m", "cell": {"a": 3.625, "c": 17.964}, "sites": [["Y", "6c", 0, 0, 0.2579], ["C", "3a", 0, 0, 0]]}}, "measured": ["Measured at an unlisted temperature: a = 3.625 Å and c = 17.964 Å (Maehlen et al., Journal of Alloys and Compounds 351, 151, 2003; COD 1531888). The relaxed volume is 2.1% larger. In the measured cell, the relaxed fractional coordinates put every atom within 0.05 Å of its measured place."], "notes_on_the_results": {"notes": ["Relaxed Y₂C: space group R-3m, 3 atoms in the primitive cell, 23.18 Å³ per atom, 4.53 g/cm³", "Neighbours: Y has 3 C at 2.48 Å and 9 Y (3 at 3.40 and 6 at 3.62 Å). C has 6 Y at 2.48 Å [CY₆ octahedron, angles 86 to 94°].", "The strongest bonds, judged by their lengths, form layers, and the shortest contact between those is Y–Y at 4.03 Å.", "Formation energy: −0.417 eV per atom, from hcp Y (space group P6_3/mmc, ferromagnetic in r²SCAN, unlike the real metal; the moments lower it by about 40 meV per atom) and graphite (space group P6_3/mmc).", "Cohesive energy: 5.71 eV per atom, from free atoms. The elements' own are Y 4.13, C 7.61. These all leave out spin–orbit coupling, which usually lowers a free atom's energy more than a bound one's, and so would probably lower the crystal's cohesive energy by up to about 0.03 eV per atom.", "Magnetism: ferromagnetic, with a net moment of 0.28 μB per formula unit (μ₀M = 0.048 T). It lies between the atoms. DFT often gives a metal weak moments that the real one lacks, so these may not be real.", "This is the lowest state found from two collinear starts. On the structure relaxed from parallel spins, rougher runs with fewer k-points give the states these energies in meV per Y: parallel, 0; no moments, +15.5. With each relaxed and with the full k-points, the best other state lies 15.8 meV per Y higher. Most of the moment lies outside the spheres of the atoms that count as magnetic, so these energies aren't couplings between those atoms' spins, and aren't counted as such.", "Band gap (r²SCAN): none, so it is a metal. The density of states at the Fermi level, averaged over about 0.1 eV, is 0.41 per eV per atom. Its spin polarisation is 5%, in favour of the minority spin."]}, "run_times": {"this_calculation": ["VASP, r²SCAN single point, 3 runs (3 atoms, light settings): from 25 s (64 k-points, spin-polarised) to 55 s (432 k-points, spin-polarised) on 4 vCPUs (Intel Xeon), summing to 1.9 min.", "The learned potential PET-OMat, finite-difference Hessian to precondition DFT's relaxation, 4 runs (3 atoms): 8 to 11 s each on 4 vCPUs (Intel Xeon), summing to 36 s.", "VASP, r²SCAN relaxation, 3 runs (3 atoms): from 2.3 min (338 k-points, spin-polarised, 4 steps) to 6.6 min (1,728 k-points, spin-polarised, 3 steps) on 16 vCPUs, summing to 14 min.", "VASP, r²SCAN relaxation (3 atoms, 256 k-points, 3 steps): 79 s on 4 vCPUs (Intel Xeon).", "VASP, r²SCAN single point with band energies (3 atoms, 1,728 k-points, bands at 180 k-points, spin-polarised): 3.5 min on 16 vCPUs (AMD EPYC).", "Together these used 5.0 vCPU-hours."]}}